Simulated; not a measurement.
{"formula": "MgCoF5", "space_group": "C2/c", "property": "infrared spectrum", "method": {"name": "r²SCAN+U (U = 2.3 eV on Co), from the harmonic vibrations at Γ and the Born charges, with those charges from Berry phases, and with the electronic permittivity in HSE06", "program": "dft", "known_error": "In our tests of r²SCAN on 200 measured infrared and Raman lines of 41 crystals, half of the frequencies were within 1.6% and nine in ten within 7%, soft ones worst, but no intensity was compared with a measurement; none of those tests was on a magnet."}, "notes": ["In our tests HSE06's electronic permittivity was 5% below the measured one in MnO, and 7 to 25% below PBEsol+U's in four oxides.", "By symmetry, the optical modes are 8Ag + 10Bg, seen in Raman spectra alone; and 10Au + 11Bu, seen in infrared spectra alone.", "Only a few kinds of bond are examined in naming a mode's motion, so it may also stretch others.", "The magnetic order has less symmetry than the atoms, and the modes are averaged over its domains, so any splitting that it causes is left out.", "The lines are at their harmonic, transverse frequencies. Stability away from Γ wasn't calculated. Intensities are areas, averaged over directions and for a mole of the formula as it's written. A relative one has the largest as 100, and is null where symmetry forbids the line. Brackets give the direction of the field that is absorbed. Only the main shares of the kinetic energy are given.", "The remaining notes are on the crystal's structure and ground state.", "In our tests on five chlorides and bromides, the gap in r²SCAN with a U was up to 1.5 eV too narrow. We have tested no fluoride, whose gap may be several eV too narrow.", "r²SCAN+U can choose the wrong magnetic order, or give one to a crystal that really has none."], "caution": "Some of these results are doubtful; see the notes after them.", "structure": {"cell": {"a": 8.385, "b": 6.11, "c": 7.275, "beta": 116.06}, "sites": [["Mg", "4e", 0, 0.4682, 0.25], ["Co", "4a", 0, 0, 0], ["F", "4e", 0, 0.1259, 0.25], ["F", "8f", 0.0223, 0.3072, 0.955], ["F", "8f", 0.2413, 0.0366, 0.6326]], "relaxed_in": "r²SCAN+U (U = 2.3 eV on Co)", "starting_structure": "a calculated one from the Materials Project"}, "values": {"infrared_active_lines": 21, "strongest_line_cm-1": 591, "its_intensity_km_per_mol": 617, "total_intensity_km_per_mol": 2399, "highest_polar_longitudinal_frequency_cm-1": 736, "lines": [{"frequency_cm-1": 9, "symmetry": "Bu (⊥ b)", "relative_intensity": 9, "raman_active": false, "kinetic_energy": "F 64%, Co 18%, Mg 18%"}, {"frequency_cm-1": 51, "symmetry": "Bg", "relative_intensity": null, "raman_active": true, "kinetic_energy": "F 99%"}, {"frequency_cm-1": 79, "symmetry": "Bg", "relative_intensity": null, "raman_active": true, "kinetic_energy": "F 95%"}, {"frequency_cm-1": 93, "symmetry": "Bg", "relative_intensity": null, "raman_active": true, "kinetic_energy": "F 75%, Mg 25%"}, {"frequency_cm-1": 105, "symmetry": "Ag", "relative_intensity": null, "raman_active": true, "kinetic_energy": "F 100%"}, {"frequency_cm-1": 129, "symmetry": "Au (∥ b)", "relative_intensity": 0, "raman_active": false, "kinetic_energy": "F 95%"}, {"frequency_cm-1": 151, "symmetry": "Bu (⊥ b)", "relative_intensity": 3, "raman_active": false, "kinetic_energy": "F 90%"}, {"frequency_cm-1": 169, "symmetry": "Au (∥ b)", "relative_intensity": 7, "raman_active": false, "kinetic_energy": "F 82%"}, {"frequency_cm-1": 171, "symmetry": "Bu (⊥ b)", "relative_intensity": 19, "raman_active": false, "kinetic_energy": "F 76%, Mg 22%"}, {"frequency_cm-1": 173, "symmetry": "Ag", "relative_intensity": null, "raman_active": true, "kinetic_energy": "F 99%"}, {"frequency_cm-1": 196, "symmetry": "Au (∥ b)", "relative_intensity": 18, "raman_active": false, "kinetic_energy": "F 79%"}, {"frequency_cm-1": 209, "symmetry": "Bu (⊥ b)", "relative_intensity": 3, "raman_active": false, "kinetic_energy": "Co 50%, F 26%, Mg 24%"}, {"frequency_cm-1": 218, "symmetry": "Au (∥ b)", "relative_intensity": 10, "raman_active": false, "kinetic_energy": "F 59%, Co 35%"}, {"frequency_cm-1": 224, "symmetry": "Ag", "relative_intensity": null, "raman_active": true, "kinetic_energy": "F 96%"}, {"frequency_cm-1": 236, "symmetry": "Bu (⊥ b)", "relative_intensity": 10, "raman_active": false, "kinetic_energy": "F 90%"}, {"frequency_cm-1": 242, "symmetry": "Ag", "relative_intensity": null, "raman_active": true, "kinetic_energy": "F 88%"}, {"frequency_cm-1": 255, "symmetry": "Bg", "relative_intensity": null, "raman_active": true, "kinetic_energy": "F 99%"}, {"frequency_cm-1": 262, "symmetry": "Bu (⊥ b)", "relative_intensity": 30, "raman_active": false, "kinetic_energy": "F 68%, Co 21%"}, {"frequency_cm-1": 263, "symmetry": "Au (∥ b)", "relative_intensity": 0, "raman_active": false, "kinetic_energy": "F 56%, Co 44%"}, {"frequency_cm-1": 287, "symmetry": "Ag", "relative_intensity": null, "raman_active": true, "kinetic_energy": "Mg 71%, F 29%"}, {"frequency_cm-1": 287, "symmetry": "Bg", "relative_intensity": null, "raman_active": true, "kinetic_energy": "F 96%"}, {"frequency_cm-1": 293, "symmetry": "Bu (⊥ b)", "relative_intensity": 21, "raman_active": false, "kinetic_energy": "Co 60%, F 33%"}, {"frequency_cm-1": 308, "symmetry": "Au (∥ b)", "relative_intensity": 0, "raman_active": false, "kinetic_energy": "Co 49%, F 49%"}, {"frequency_cm-1": 334, "symmetry": "Bg", "relative_intensity": null, "raman_active": true, "kinetic_energy": "Mg 72%, F 28%"}, {"frequency_cm-1": 341, "symmetry": "Au (∥ b)", "relative_intensity": 25, "raman_active": false, "kinetic_energy": "F 45%, Mg 44%", "motion": "stretches Mg–F"}, {"frequency_cm-1": 342, "symmetry": "Ag", "relative_intensity": null, "raman_active": true, "kinetic_energy": "F 93%", "motion": "stretches Mg–F"}, {"frequency_cm-1": 357, "symmetry": "Bg", "relative_intensity": null, "raman_active": true, "kinetic_energy": "Mg 73%, F 27%"}, {"frequency_cm-1": 407, "symmetry": "Bu (⊥ b)", "relative_intensity": 17, "raman_active": false, "kinetic_energy": "Mg 74%, Co 23%", "motion": "stretches Mg–F"}, {"frequency_cm-1": 427, "symmetry": "Au (∥ b)", "relative_intensity": 4, "raman_active": false, "kinetic_energy": "Co 54%, F 27%, Mg 19%", "motion": "stretches Co–F"}, {"frequency_cm-1": 462, "symmetry": "Bu (⊥ b)", "relative_intensity": 47, "raman_active": false, "kinetic_energy": "F 79%, Co 18%", "motion": "stretches Co–F"}, {"frequency_cm-1": 463, "symmetry": "Bg", "relative_intensity": null, "raman_active": true, "kinetic_energy": "F 99%", "motion": "stretches Co–F"}, {"frequency_cm-1": 474, "symmetry": "Ag", "relative_intensity": null, "raman_active": true, "kinetic_energy": "F 95%", "motion": "stretches Mg–F and Co–F"}, {"frequency_cm-1": 493, "symmetry": "Bg", "relative_intensity": null, "raman_active": true, "kinetic_energy": "F 93%", "motion": "stretches Co–F and Mg–F"}, {"frequency_cm-1": 493, "symmetry": "Au (∥ b)", "relative_intensity": 52, "raman_active": false, "kinetic_energy": "F 80%, Co 17%", "motion": "stretches Co–F"}, {"frequency_cm-1": 515, "symmetry": "Bu (⊥ b)", "relative_intensity": 5, "raman_active": false, "kinetic_energy": "F 88%", "motion": "stretches Co–F"}, {"frequency_cm-1": 591, "symmetry": "Bu (⊥ b)", "relative_intensity": 100, "raman_active": false, "kinetic_energy": "F 76%, Co 22%", "motion": "stretches Co–F"}, {"frequency_cm-1": 607, "symmetry": "Ag", "relative_intensity": null, "raman_active": true, "kinetic_energy": "F 100%", "motion": "stretches Co–F and Mg–F"}, {"frequency_cm-1": 611, "symmetry": "Au (∥ b)", "relative_intensity": 8, "raman_active": false, "kinetic_energy": "F 76%, Co 24%", "motion": "stretches Co–F"}, {"frequency_cm-1": 637, "symmetry": "Bg", "relative_intensity": null, "raman_active": true, "kinetic_energy": "F 91%", "motion": "stretches Co–F and Mg–F"}]}, "ground_state": {"method": "r²SCAN+U", "program": "dft", "energy_above_hull_meV_per_atom": 37, "magnetic_order": "antiferromagnetic"}, "notes_on_the_results": {"notes": ["The Born charges, as means over directions and each element's atoms, are 2.40 for Mg, 3.18 for Co and −1.12 for F. A line's dipole needn't follow from the mean Born charges, since their principal values run from −2.03 to −0.58 for F.", "The polar mode at 9 cm⁻¹ is so soft that a small error in the forces would move it far.", "The lowest vibration at Γ, at 9 cm⁻¹, is too near zero to tell whether the crystal would distort."]}, "run_times": {"this_property": ["r²SCAN+U finite-difference Γ-point phonons with their ground state (28 atoms, 60 k-points, spin-polarised): 49 min on 16 vCPUs (Intel Xeon).", "r²SCAN+U single point with Berry-phase polarisation, 43 runs (28 atoms, 72 k-points, spin-polarised): 18 to 54 s each on 16 vCPUs, summing to 28 min.", "HSE06 single point (28 atoms, 18 k-points, spin-polarised): 7.0 min on 16 vCPUs (AMD EPYC).", "HSE06 DFPT permittivity and Born charges with their ground state (28 atoms, 18 k-points, further k-points of its own for the field's response, spin-polarised): 3.9 min on 32 vCPUs (AMD EPYC).", "Together these used 25 vCPU-hours."]}}